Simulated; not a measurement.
{"formula": "Zn3Sn", "space_group": "P-1", "property": "plasma frequency and Fermi velocity", "method": {"name": "r²SCAN", "program": "The DFT code and BoltzTraP2 26.3.1", "known_error": "In our tests on 28 metals, its plasma frequencies missed the measured ones by 13% in the median and were mostly too high, most of all in the magnets Fe and FeSn, at 1.7 and 2.6 times the measured."}, "notes": ["BoltzTraP2 interpolated the bands from 5802 irreducible k-points. The sums over the Fermi surface are at 300 K, without spin–orbit coupling. The plasma frequency is Drude's, unscreened. All electrons are taken to have one mean free path λ, which isn't calculated. Correlations that make electrons heavier are left out.", "The remaining notes are on the crystal's structure and ground state.", "r²SCAN puts grey tin, the reference for Sn, about 0.1 eV per atom too far below white tin, the metal (against the real difference in Mehl et al., arXiv:2010.07168). So a metal's formation energy can be about 0.1 eV too high for each Sn atom, as our fit to measured intermetallics also finds, with a wide scatter. That changes its energy above the hull only where elemental Sn is a competing phase."], "caution": "The crystal's structure or ground state is in some doubt; see the notes after the results.", "structure": {"cell": {"a": 4.47, "b": 6.148, "c": 6.324, "alpha": 114.44, "beta": 108.42, "gamma": 93.45}, "sites": [["Zn", "2i", 0.2503, 0.36, 0.3046], ["Zn", "2i", 0.2242, 0.8281, 0.6392], ["Zn", "2i", 0.2883, 0.4345, 0.7714], ["Sn", "2i", 0.212, 0.8438, 0.1807]], "relaxed_in": "r²SCAN", "starting_structure": "a calculated one from the Materials Project"}, "values": {"plasma_frequency_eV": 6.88, "rms_fermi_velocity_1e5_m_per_s": 11.4, "resistivity_times_mean_free_path_1e-16_ohm_m2": 12.7, "lowest_plasma_frequency_eV": 5.52, "highest_plasma_frequency_eV": 8.31, "resistivity_times_mean_free_path_along_best_axis_1e-16_ohm_m2": 9.17, "resistivity_times_mean_free_path_along_worst_axis_1e-16_ohm_m2": 18.1}, "ground_state": {"method": "r²SCAN", "program": "dft", "energy_above_hull_meV_per_atom": 120, "magnetic_order": "none"}, "notes_on_the_results": {"notes": ["The plasma frequency is 8.31 eV at 20° from b, 6.52 at 6° from [10−1] and 5.52 at 27° from [111], with a root mean square of 6.88. On their own k-mesh, these sums have 0.26 states per eV and atom at the Fermi level.", "The resistivity times λ is 9.17 × 10⁻¹⁶ Ω m² at 17° from b, 13.9 at 2° from [10−1] and 18.1 at 28° from [111], with a harmonic mean of 12.7.", "The remaining notes are on the crystal's structure and ground state.", "The crystal's relaxation moved far from the starting structure.", "Started from a learned potential's guess instead, DFT relaxes the crystal into another form, with space group P-1 and 18.98 Å³ per atom, which is 31 meV per atom lower.", "Another structure of this formula, one from the Materials Project in space group P-1 too but with its atoms arranged differently, lies 41 meV per atom below the crystal."]}, "run_times": {"this_property": ["r²SCAN single point with band energies, 11 runs (8 atoms, 324 k-points): from 7 s (bands at 253 k-points) to 29 s (bands at 1,450 k-points) on 16 vCPUs, summing to 3.4 min.", "BoltzTraP2, band interpolation and Boltzmann transport, 3 runs (8 atoms): from 14 s (6 bands, 752 irreducible k-points) to 43 s (6 bands, 2,146 irreducible k-points) on 4 vCPUs (AMD EPYC), summing to 74 s.", "BoltzTraP2, band interpolation and Boltzmann transport (8 atoms, 6 bands, 5,802 irreducible k-points): 83 s on 32 vCPUs (AMD EPYC).", "Together these used 1.7 vCPU-hours."]}}